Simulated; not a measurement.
{"material": "amorphous SiO₂/largely crystalline HfO₂ with an oxide layer of 75% Mg and 25% Y", "family": "dipole layers between amorphous silica and largely crystalline hafnia", "design": {"dopant": "Mg", "codopant": "Y", "share": 25}, "added_cations_1e14_per_cm2": {"Mg": 5.44, "Y": 1.81}, "method": "Learned potentials made this structure. NEP89 quenched the two films, and PET-MAD relaxed them, and then, with every mass set to 25 u, melted the middle of the stack at 5000 K, held it at 3200 K for 4.5 ps, cooled it to 1400 K in 9 ps and then to 100 K, and relaxed it. r²SCAN at 500 eV (PAW, Γ point, dipole correction) then relaxed it for up to 12 steps, towards 0.12 eV/Å. Atoms tagged 0 stayed where the potentials put them, and those tagged 2 moved as one body. The undoped stacks' and crystalline oxides' values were calculated beforehand in the DFT code, with the same PAW files. A threshold shift is the vacuum step of a blank, which is the same stack with a layer of HfO₂, less this stack's.", "check_against_measurements": "This method missed its check: for six elements, differences between mean shifts were 0.32 V off, where 0.25 was allowed and predicting no change gives 0.44. That supports a large change's direction, and not its size. The other quantities are unchecked. Measured with Y alone, in other stacks: −0.14 V for 0.1 nm of its oxide, and −0.22 V for 0.7 nm (Zheng et al., IEEE Transactions on Electron Devices, 2022).", "limits": "There is no silicon channel, gate metal or fixed charge, and the layer was put at the interface by hand. The potentials have no explicit long-range electrostatics. PET-MAD's energies favour large dipoles more than r²SCAN's do, so it probably exaggerates differences between layers. The slab's free faces can set its gap. The melt's height is fixed by an assumed volume for each oxide, which the added thickness mostly repeats.", "note": "This is one small glass. Its step scatters from glass to glass by 0.6 to 1.2 V, depending on the layer, so only the mean of many is a prediction. A state's shares are as the DFT code divides it among the atoms, and another division would give other shares.", "zero_of_the_shifts": "The blank only adds HfO₂ to HfO₂, which should shift nothing, yet its vacuum step lies 0.26 ± 0.05 V from that of the stack with no layer, for an unknown cause. So the zero of these shifts is unsure by about that much, and those from the blank were mostly more negative than the measured ones.", "threshold_shift_of_all_cells_V": {"mean": -0.3, "standard_error": 0.068, "cells": 128, "mean_from_the_stack_with_no_layer": -0.035}, "r2SCAN": {"vacuum_step_hafnia_less_silica_eV": -0.927, "slab_gap_eV": 4.256, "highest_filled_state_shares": {"Si": 0.0, "O": 0.94, "Hf": 0.05, "Mg": 0.01, "Y": 0.0}, "lowest_empty_state_shares": {"Si": 0.0, "O": 0.4, "Hf": 0.6, "Mg": 0.0, "Y": 0.0}, "threshold_shift_V": -0.446, "largest_force_left_eV_per_angstrom": 0.112, "dopants": {"Mg": {"effective_coordination_number": 4.41, "oxygen_bond_angstrom": 2.043, "share_of_its_oxygens_on_Si": 0.41, "share_of_its_oxygens_on_Hf": 0.67}, "Y": {"effective_coordination_number": 4.78, "oxygen_bond_angstrom": 2.229, "share_of_its_oxygens_on_Si": 0.78, "share_of_its_oxygens_on_Hf": 0.22}}, "Si_O_Si_bridges": 42, "oxygens_on_one_Si": 12, "O_O_bonds": 0}, "structure_from_the_learned_potentials": {"cell_angstrom": [10.5, 10.5, 28.0], "elements": "Si Si Si O Si O Si O O O O Si Si Si Si O O Si O Si Si O O Si O Si O O Si O O Si O Si O Si Si O Si Si Si O O O O O O O O Si O O O O Si O O O O O O O O O O O O O O O O O O Hf Hf O O O O O O O O O Hf O O O O O O O O Hf O O O Hf O Hf O O Hf O Hf Hf Hf O O O Hf O O Hf Hf O O Hf O O Hf Hf O O O Hf Hf O O Hf Hf O Hf O O O O Hf Hf O O Hf O O O Mg O Y Mg O Mg Mg O O O O Y O Mg O Mg", "tags": "10111100011101110101110110100110100001000111000001010100100100000101011121111211211122212221211122121122112222222211222211212111121121211212122111111111111111111", "positions_angstrom": [[2.996, 6.886, 11.475], [4.583, 10.281, 6.064], [5.608, 5.778, 11.019], [0.452, 1.384, 14.364], [1.022, 7.186, 13.819], [8.476, 3.848, 10.012], [7.96, 3.932, 8.449], [3.571, 0.845, 5.306], [2.392, 4.998, 7.568], [1.997, 1.554, 18.867], [5.707, 6.646, 9.647], [7.021, 7.919, 12.745], [2.43, 1.911, 5.823], [2.651, 1.715, 10.899], [5.281, 2.669, 10.427], [3.134, 0.6, 9.822], [4.439, 0.126, 7.667], [0.446, 1.1, 12.827], [9.932, 1.533, 7.322], [9.16, 5.058, 10.971], [9.767, 8.854, 11.847], [4.182, 5.841, 11.764], [4.771, 2.489, 8.844], [4.336, 8.915, 13.297], [5.848, 4.196, 10.733], [3.667, 1.329, 8.468], [2.786, 6.761, 9.87], [2.744, 3.464, 5.394], [8.448, 7.494, 6.62], [0.232, 5.917, 14.461], [3.706, 10.215, 14.028], [3.612, 7.319, 6.351], [1.826, 6.422, 12.552], [7.721, 10.218, 5.882], [0.664, 5.128, 5.702], [2.115, 6.365, 8.399], [6.062, 6.389, 8.089], [0.22, 4.748, 10.928], [2.249, 4.91, 5.943], [8.604, 1.15, 8.176], [9.87, 1.815, 5.718], [2.019, 1.063, 12.273], [10.36, 8.427, 10.393], [8.18, 8.647, 11.906], [9.361, 3.34, 5.381], [0.924, 1.578, 5.253], [7.606, 2.42, 7.991], [9.434, 7.773, 7.898], [8.337, 8.736, 5.58], [9.923, 7.268, 9.329], [4.711, 6.505, 7.229], [6.429, 1.675, 10.825], [7.852, 10.403, 7.495], [10.131, 10.36, 12.22], [9.651, 4.77, 6.124], [9.295, 4.494, 7.697], [0.59, 6.296, 8.857], [6.132, 10.405, 5.537], [3.072, 6.178, 5.294], [8.787, 6.414, 10.153], [4.128, 8.732, 5.764], [7.008, 7.414, 7.314], [8.808, 6.131, 5.79], [6.715, 4.896, 8.079], [2.352, 7.602, 7.36], [2.45, 3.574, 14.013], [8.712, 0.802, 5.139], [3.4, 8.354, 12.062], [2.51, 1.845, 7.45], [9.155, 1.19, 9.682], [6.616, 6.505, 12.046], [10.241, 2.366, 12.082], [8.563, 1.54, 22.788], [3.527, 6.639, 18.351], [5.651, 10.089, 18.672], [7.347, 2.292, 14.03], [2.388, 8.485, 17.809], [8.532, 3.291, 20.833], [2.168, 0.376, 16.582], [5.281, 4.753, 14.64], [0.878, 8.526, 22.861], [4.814, 8.265, 19.245], [4.911, 5.449, 19.213], [6.071, 7.068, 17.23], [4.687, 5.029, 21.318], [8.566, 8.533, 22.797], [8.53, 10.28, 20.841], [10.273, 8.728, 19.206], [5.807, 3.282, 21.021], [3.317, 1.533, 22.8], [8.536, 6.791, 20.832], [4.875, 1.489, 19.176], [0.562, 6.785, 21.032], [3.531, 4.082, 15.587], [7.396, 4.903, 18.802], [1.93, 5.557, 18.605], [3.318, 8.524, 22.788], [7.276, 6.782, 22.414], [3.805, 6.027, 16.43], [9.943, 5.037, 21.319], [7.743, 2.924, 17.085], [2.558, 3.321, 17.119], [7.271, 3.286, 22.414], [3.284, 6.762, 20.84], [8.941, 4.596, 17.473], [6.512, 3.262, 15.454], [9.943, 8.532, 21.331], [3.277, 10.286, 20.843], [3.278, 3.273, 20.834], [3.316, 5.02, 22.794], [9.943, 1.534, 21.326], [0.876, 1.535, 22.856], [0.873, 5.034, 22.852], [7.274, 10.284, 22.422], [3.107, 9.258, 15.948], [7.587, 5.129, 15.724], [0.555, 3.284, 21.035], [2.027, 10.28, 22.431], [6.127, 8.53, 22.845], [0.556, 10.282, 21.048], [6.454, 2.959, 18.679], [5.791, 6.506, 15.412], [6.122, 5.033, 22.843], [10.1, 4.876, 19.195], [8.563, 5.041, 22.784], [8.821, 10.278, 18.689], [6.669, 6.79, 19.053], [5.83, 9.02, 12.688], [4.516, 7.939, 14.619], [2.026, 6.776, 22.424], [1.266, 3.509, 18.676], [4.031, 2.39, 11.523], [4.686, 1.534, 21.324], [9.52, 6.461, 17.054], [6.124, 1.539, 22.847], [9.966, 1.292, 19.308], [5.232, 3.384, 17.27], [4.694, 8.528, 21.321], [1.278, 10.249, 18.503], [5.802, 10.283, 21.037], [4.694, 10.121, 16.983], [2.027, 3.28, 22.422], [5.808, 6.778, 21.023], [10.476, 3.263, 17.152], [7.188, 0.936, 18.491], [0.443, 1.514, 16.234], [4.544, 2.324, 15.208], [7.975, 2.409, 12.048], [10.421, 2.697, 10.017], [10.318, 7.971, 13.074], [3.678, 1.692, 17.436], [0.253, 6.794, 18.6], [1.806, 8.132, 14.821], [10.212, 10.429, 17.219], [1.783, 2.77, 10.162], [7.328, 8.798, 18.816], [0.658, 4.271, 13.005], [7.37, 7.489, 14.291], [8.94, 6.492, 15.152], [8.672, 4.642, 12.44], [3.497, 1.717, 13.671]]}, "structure_after_r2SCAN": {"cell_angstrom": [10.5, 10.5, 28.0], "elements": "Si Si Si O Si O Si O O O O Si Si Si Si O O Si O Si Si O O Si O Si O O Si O O Si O Si O Si Si O Si Si Si O O O O O O O O Si O O O O Si O O O O O O O O O O O O O O O O O O Hf Hf O O O O O O O O O Hf O O O O O O O O Hf O O O Hf O Hf O O Hf O Hf Hf Hf O O O Hf O O Hf Hf O O Hf O O Hf Hf O O O Hf Hf O O Hf Hf O Hf O O O O Hf Hf O O Hf O O O Mg O Y Mg O Mg Mg O O O O Y O Mg O Mg", "tags": "10111100011101110101110110100110100001000111000001010100100100000101011121111211211122212221211122121122112222222211222211212111121121211212122111111111111111111", "positions_angstrom": [[3.011, 6.746, 11.438], [4.583, 10.281, 6.064], [5.623, 5.666, 10.995], [0.49, 1.285, 14.262], [1.0, 7.008, 13.726], [8.463, 3.816, 9.996], [7.96, 3.932, 8.449], [3.571, 0.845, 5.306], [2.392, 4.998, 7.568], [2.023, 1.205, 18.708], [5.702, 6.586, 9.654], [7.052, 7.788, 12.7], [2.43, 1.911, 5.823], [2.68, 1.625, 10.87], [5.3, 2.578, 10.416], [3.144, 0.529, 9.777], [4.439, 0.126, 7.667], [0.464, 0.986, 12.736], [9.932, 1.533, 7.322], [9.188, 4.985, 10.963], [9.763, 8.762, 11.802], [4.191, 5.699, 11.727], [4.771, 2.489, 8.844], [4.358, 8.728, 13.215], [5.885, 4.089, 10.727], [3.667, 1.329, 8.468], [2.816, 6.674, 9.84], [2.744, 3.464, 5.394], [8.448, 7.494, 6.62], [0.216, 5.744, 14.359], [3.709, 10.003, 13.945], [3.612, 7.319, 6.351], [1.83, 6.263, 12.478], [7.721, 10.218, 5.882], [0.664, 5.128, 5.702], [2.115, 6.365, 8.399], [6.062, 6.389, 8.089], [0.238, 4.641, 10.847], [2.249, 4.91, 5.943], [8.604, 1.15, 8.176], [9.87, 1.815, 5.718], [2.028, 0.889, 12.182], [10.374, 8.408, 10.341], [8.183, 8.537, 11.846], [9.361, 3.34, 5.381], [0.924, 1.578, 5.253], [7.606, 2.42, 7.991], [9.434, 7.773, 7.898], [8.337, 8.736, 5.58], [9.921, 7.232, 9.315], [4.711, 6.505, 7.229], [6.429, 1.537, 10.726], [7.852, 10.403, 7.495], [10.076, 10.271, 12.195], [9.651, 4.77, 6.124], [9.295, 4.494, 7.697], [0.592, 6.274, 8.84], [6.132, 10.405, 5.537], [3.072, 6.178, 5.294], [8.819, 6.355, 10.154], [4.128, 8.732, 5.764], [7.008, 7.414, 7.314], [8.808, 6.131, 5.79], [6.715, 4.896, 8.079], [2.352, 7.602, 7.36], [2.494, 3.361, 13.896], [8.712, 0.802, 5.139], [3.41, 8.218, 11.98], [2.51, 1.845, 7.45], [9.162, 1.195, 9.68], [6.643, 6.362, 12.023], [10.318, 2.257, 11.967], [8.591, 1.113, 22.565], [3.563, 6.283, 18.182], [5.705, 9.69, 18.482], [7.439, 1.989, 13.834], [2.453, 8.164, 17.673], [8.561, 2.864, 20.611], [2.205, 0.084, 16.446], [5.349, 4.446, 14.468], [0.906, 8.099, 22.638], [4.865, 7.857, 19.028], [4.943, 5.063, 18.983], [6.19, 6.674, 17.019], [4.716, 4.602, 21.095], [8.595, 8.106, 22.574], [8.558, 9.853, 20.619], [10.315, 8.313, 19.009], [5.835, 2.855, 20.798], [3.345, 1.106, 22.577], [8.564, 6.364, 20.609], [4.937, 1.087, 18.974], [0.591, 6.358, 20.809], [3.618, 3.777, 15.454], [7.448, 4.476, 18.61], [1.96, 5.215, 18.419], [3.347, 8.097, 22.565], [7.305, 6.355, 22.191], [3.861, 5.731, 16.242], [9.971, 4.61, 21.096], [7.826, 2.526, 16.874], [2.667, 3.01, 16.999], [7.3, 2.859, 22.191], [3.312, 6.335, 20.617], [8.989, 4.211, 17.272], [6.588, 2.935, 15.261], [9.971, 8.105, 21.108], [3.306, 9.858, 20.62], [3.306, 2.846, 20.611], [3.345, 4.593, 22.571], [9.972, 1.107, 21.103], [0.904, 1.108, 22.633], [0.902, 4.608, 22.629], [7.303, 9.857, 22.199], [3.136, 8.973, 15.846], [7.66, 4.774, 15.53], [0.583, 2.857, 20.812], [2.056, 9.853, 22.208], [6.156, 8.103, 22.623], [0.584, 9.855, 20.825], [6.536, 2.54, 18.47], [5.813, 6.212, 15.21], [6.15, 4.606, 22.62], [10.144, 4.474, 19.001], [8.592, 4.614, 22.562], [8.853, 9.823, 18.44], [6.734, 6.365, 18.847], [5.849, 8.871, 12.618], [4.529, 7.682, 14.476], [2.055, 6.349, 22.202], [1.335, 3.166, 18.504], [4.067, 2.253, 11.513], [4.714, 1.107, 21.101], [9.483, 6.127, 16.958], [6.152, 1.112, 22.624], [10.028, 0.808, 19.083], [5.325, 3.021, 17.089], [4.723, 8.101, 21.098], [1.29, 9.904, 18.368], [5.83, 9.856, 20.814], [4.76, 9.788, 16.802], [2.055, 2.853, 22.2], [5.837, 6.352, 20.8], [10.554, 2.907, 16.984], [7.245, 0.512, 18.247], [0.444, 1.145, 16.119], [4.616, 2.033, 15.02], [8.05, 2.217, 11.866], [10.502, 2.684, 9.928], [10.34, 7.834, 12.97], [3.728, 1.35, 17.285], [0.284, 6.403, 18.433], [1.806, 7.92, 14.723], [10.254, 9.989, 16.991], [1.86, 2.722, 10.137], [7.366, 8.379, 18.636], [0.707, 4.112, 12.93], [7.408, 7.316, 14.225], [8.924, 6.246, 15.068], [8.742, 4.525, 12.428], [3.509, 1.469, 13.556]]}, "run_times": ["melt and quench of 2 cells with the learned potential PET-MAD, 64 runs (161 atoms): 2,203 to 5,291 s each on 4 vCPUs (AMD EPYC, Intel Xeon).", "r²SCAN relaxation, 128 runs (161 atoms): 107 to 1,640 s each on 16 vCPUs (AMD EPYC, Intel Xeon).", "HSE06 single point, 4 runs (161 atoms): 355 to 599 s each on 16 vCPUs (AMD EPYC)."]}